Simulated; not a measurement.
{"material": "amorphous Sc₀.₈Ho₀.₂O₁.₀₉N₀.₂₇ on monolayer WSe₂", "family": "amorphous insulators on monolayer channels", "design": {"channel": "WSe2", "host": "Sc", "guest": "Ho", "share": 0.2, "nitrogen": 0.2}, "what": "one cell of amorphous Sc₀.₈Ho₀.₂O₁.₀₉N₀.₂₇", "formula": "Ho9Sc36N13O48", "method": "Quenched from the melt with the learned potential PET-MAD, which also gave the vibrations, and relaxed with its cell in r²SCAN (our DFT code). The gap with vibrations is from one snapshot, so its difference from the gap at rest is noisy. A gap is at Γ. It passes over one filled level for every 20 anions, and up to as many empty ones that are spread over fewer than ten atoms. Our DFT code is version 0.2.0, and VASP is version 6.6.1, in our patched build r10. PET-MAD gives forces in two ways, as the gradient of its energy and by a quicker direct prediction, which needn't agree with it. This cell was quenched with the gradient, and the glasses in the method's own check against measurements with the direct forces. The optical permittivity is from r²SCAN in VASP.", "check_against_measurements": {"summary": "This method failed its check, against 20 barriers for holes by photoemission on MoS₂ and WS₂ of one or more layers. A change of insulator was 1.31 eV off (root mean square), where 0.5 was allowed and predicting no change gives 1.28. The values were 1.0 eV off, and the worst, one each of TiO₂ and ZnO, 2.5 eV. Three changes of channel on silica were 0.95 eV off, against 0.57. Six conduction edges by internal photoemission were from 0.4 eV too low to 1.4 eV too high. These figures are from before hydrogen was tethered to the anions in the melt. The channel's gap, which the barrier for electrons subtracts, is unchecked, as are the density, the permittivity and the bonds.", "properties": {}}, "known_limit": "Where our DFT code holds a lanthanide's 4f shell in the core, it uses pslibrary's PAW files with an added f projector. That projector was set by agreement with VASP, so a repeat in VASP isn't wholly independent.", "caveats": ["The learned potential treated Ho as Y. DFT has Ho with its 4f shell in the core, so the edges leave out any 4f levels.", "By our own rule, a cell is partly crystallised if its cations' strongest Bragg peak is over half a perfect crystal's. Glassy ones have 0.15 to 0.4 of it, and some lie between.", "The hybrid's gaps of these glasses can miss those of real films by about 2 eV either way. Silica's is 9.9 eV against a measured 8.9 (Afanas'ev and Stesmans, 2000)."], "quench_ps": 14.4, "partly_crystallised": false, "density_g_cm3": 5.038, "optical_permittivity_zz": 4.875, "gap_ev": {"r2scan": 3.033, "hse06": 3.957, "dielectric_dependent_pbe0": 4.329, "dielectric_dependent_pbe0_with_vibrations": 4.229}, "cations": {"Ho": {"anions_around": 6.556, "median_bond_angstrom": 2.308}, "Sc": {"anions_around": 5.694, "median_bond_angstrom": 2.131}}, "largest_force_left_ev_angstrom": 0.026, "structure_from_learned_potential": {"lattice_angstrom": [[11.059, 0.0, 0.0], [0.0, 11.059, 0.0], [0.0, 0.0, 11.059]], "sites_fractional": [["O", 0.3153, 0.2923, 0.3213], ["Sc", 0.0796, 0.0342, 0.1128], ["O", 0.9451, 0.6457, 0.0631], ["O", 0.4012, 0.2182, 0.565], ["O", 0.8822, 0.2218, 0.46], ["O", 0.711, 0.4341, 0.5295], ["Sc", 0.5564, 0.3322, 0.5734], ["Sc", 0.9791, 0.5933, 0.4376], ["Sc", 0.7759, 0.8217, 0.4105], ["Sc", 0.3172, 0.7113, 0.2496], ["Sc", 0.9401, 0.7985, 0.6491], ["Ho", 0.4293, 0.7399, 0.9085], ["Sc", 0.4231, 0.2808, 0.9165], ["N", 0.8923, 0.944, 0.5034], ["O", 0.0956, 0.3895, 0.0721], ["O", 0.0117, 0.8964, 0.002], ["Sc", 0.8878, 0.8206, 0.1269], ["N", 0.7716, 0.2088, 0.2159], ["O", 0.7595, 0.7357, 0.2411], ["Sc", 0.5962, 0.1238, 0.2683], ["O", 0.5637, 0.3669, 0.0135], ["O", 0.4907, 0.7645, 0.2752], ["Sc", 0.2126, 0.2686, 0.1667], ["Ho", 0.4801, 0.3765, 0.2096], ["O", 0.5761, 0.2757, 0.3712], ["O", 0.6046, 0.6421, 0.739], ["N", 0.8803, 0.6588, 0.7729], ["Sc", 0.0566, 0.5493, 0.1934], ["O", 0.1161, 0.5856, 0.8836], ["Sc", 0.4038, 0.5345, 0.697], ["Sc", 0.2424, 0.8147, 0.5874], ["Sc", 0.7512, 0.349, 0.3598], ["O", 0.7547, 0.4451, 0.7812], ["Sc", 0.5205, 0.911, 0.4054], ["O", 0.4596, 0.4902, 0.5214], ["O", 0.0778, 0.6902, 0.5681], ["N", 0.6319, 0.6519, 0.003], ["O", 0.3868, 0.539, 0.2946], ["Sc", 0.9051, 0.5059, 0.8956], ["Sc", 0.6184, 0.7963, 0.1295], ["Sc", 0.8581, 0.0752, 0.3356], ["N", 0.4235, 0.0409, 0.317], ["Sc", 0.5998, 0.49, 0.881], ["Sc", 0.0311, 0.326, 0.4098], ["O", 0.4353, 0.1021, 0.8466], ["Sc", 0.0887, 0.2573, 0.8971], ["O", 0.0184, 0.7047, 0.2949], ["Ho", 0.2579, 0.9906, 0.8134], ["N", 0.7477, 0.8882, 0.0169], ["O", 0.1627, 0.0011, 0.4412], ["Ho", 0.0856, 0.5376, 0.6943], ["O", 0.9695, 0.445, 0.5535], ["O", 0.8042, 0.8972, 0.7462], ["Sc", 0.2465, 0.4889, 0.9781], ["N", 0.6861, 0.976, 0.338], ["O", 0.6098, 0.7579, 0.493], ["O", 0.0983, 0.9007, 0.6971], ["N", 0.9111, 0.4451, 0.2814], ["N", 0.2355, 0.1183, 0.0615], ["O", 0.5359, 0.1371, 0.0925], ["Sc", 0.2974, 0.4418, 0.4296], ["O", 0.2484, 0.3421, 0.857], ["O", 0.3995, 0.5486, 0.8955], ["O", 0.6642, 0.1922, 0.6282], ["O", 0.1577, 0.2412, 0.5221], ["O", 0.5934, 0.9658, 0.5837], ["Sc", 0.1073, 0.8645, 0.3401], ["Sc", 0.1146, 0.7395, 0.9812], ["Sc", 0.726, 0.7635, 0.8664], ["Sc", 0.3583, 0.0021, 0.1466], ["N", 0.3629, 0.7173, 0.6905], ["O", 0.1352, 0.4843, 0.3608], ["Ho", 0.0531, 0.0695, 0.5925], ["Sc", 0.7547, 0.5801, 0.6521], ["O", 0.2493, 0.4558, 0.6202], ["Ho", 0.8405, 0.3082, 0.6595], ["O", 0.0558, 0.2043, 0.255], ["Ho", 0.7682, 0.5512, 0.1396], ["O", 0.642, 0.4802, 0.2686], ["O", 0.4733, 0.8882, 0.0549], ["O", 0.7092, 0.1263, 0.9051], ["Ho", 0.5546, 0.6024, 0.3917], ["Sc", 0.7642, 0.0285, 0.6176], ["O", 0.5621, 0.8688, 0.8254], ["Sc", 0.2661, 0.2822, 0.6757], ["O", 0.9948, 0.3759, 0.7961], ["N", 0.4865, 0.3658, 0.756], ["Sc", 0.9299, 0.3018, 0.1444], ["O", 0.1534, 0.1512, 0.7601], ["O", 0.256, 0.8288, 0.9247], ["O", 0.9614, 0.9524, 0.2397], ["O", 0.2109, 0.6312, 0.1083], ["Sc", 0.7007, 0.2493, 0.0356], ["O", 0.2107, 0.8881, 0.1906], ["O", 0.2589, 0.765, 0.4055], ["O", 0.9778, 0.1544, 0.0069], ["Sc", 0.4903, 0.0889, 0.6668], ["Sc", 0.5237, 0.8045, 0.657], ["Ho", 0.8733, 0.0179, 0.8939], ["N", 0.8213, 0.397, 0.0224], ["N", 0.3509, 0.9695, 0.6271], ["O", 0.3391, 0.3651, 0.0764], ["Sc", 0.3037, 0.1232, 0.4336], ["O", 0.8985, 0.1246, 0.7132], ["O", 0.84, 0.6818, 0.5163], ["Sc", 0.5787, 0.0095, 0.9517]]}, "structure_after_r2scan": {"lattice_angstrom": [[11.163, 0.014, -0.085], [0.014, 10.959, -0.018], [-0.085, -0.018, 10.92]], "sites_fractional": [["O", 0.32, 0.2949, 0.3219], ["Sc", 0.0791, 0.0372, 0.1132], ["O", 0.9407, 0.6427, 0.0606], ["O", 0.4064, 0.2166, 0.5664], ["O", 0.884, 0.2189, 0.4621], ["O", 0.7114, 0.4373, 0.5269], ["Sc", 0.5577, 0.3347, 0.5744], ["Sc", 0.9765, 0.5896, 0.4371], ["Sc", 0.7754, 0.8193, 0.4137], ["Sc", 0.3201, 0.7132, 0.2456], ["Sc", 0.941, 0.7962, 0.6523], ["Ho", 0.4319, 0.7417, 0.9094], ["Sc", 0.4199, 0.2816, 0.9208], ["N", 0.8935, 0.9435, 0.5045], ["O", 0.0931, 0.391, 0.0709], ["O", 0.0086, 0.8966, 0.001], ["Sc", 0.8899, 0.8175, 0.1279], ["N", 0.7703, 0.2067, 0.2142], ["O", 0.7616, 0.734, 0.2427], ["Sc", 0.595, 0.1232, 0.2675], ["O", 0.5599, 0.3706, 0.0157], ["O", 0.493, 0.7634, 0.2793], ["Sc", 0.2118, 0.2735, 0.1706], ["Ho", 0.4789, 0.3745, 0.211], ["O", 0.5783, 0.2751, 0.3716], ["O", 0.5951, 0.6421, 0.7412], ["N", 0.8725, 0.6612, 0.7749], ["Sc", 0.0543, 0.5484, 0.191], ["O", 0.1148, 0.5913, 0.8805], ["Sc", 0.4031, 0.5393, 0.697], ["Sc", 0.238, 0.8135, 0.58], ["Sc", 0.7521, 0.3484, 0.3589], ["O", 0.7517, 0.4473, 0.7777], ["Sc", 0.5238, 0.9105, 0.4071], ["O", 0.4607, 0.4939, 0.5214], ["O", 0.0771, 0.6861, 0.571], ["N", 0.6307, 0.6551, 0.0045], ["O", 0.3895, 0.5396, 0.2905], ["Sc", 0.9052, 0.5094, 0.8951], ["Sc", 0.6206, 0.7992, 0.134], ["Sc", 0.8566, 0.0722, 0.3352], ["N", 0.4231, 0.038, 0.3171], ["Sc", 0.5989, 0.4912, 0.8806], ["Sc", 0.0328, 0.3212, 0.4103], ["O", 0.4323, 0.102, 0.8443], ["Sc", 0.0929, 0.2527, 0.8957], ["O", 0.0115, 0.704, 0.2929], ["Ho", 0.2654, 0.9837, 0.8034], ["N", 0.7465, 0.8915, 0.0194], ["O", 0.1636, 0.9842, 0.4534], ["Ho", 0.0901, 0.5302, 0.6934], ["O", 0.9726, 0.4399, 0.553], ["O", 0.8066, 0.8995, 0.7486], ["Sc", 0.2448, 0.4926, 0.9775], ["N", 0.6854, 0.9728, 0.3355], ["O", 0.6126, 0.7526, 0.499], ["O", 0.1048, 0.9011, 0.6972], ["N", 0.9096, 0.4438, 0.2804], ["N", 0.2317, 0.1242, 0.0582], ["O", 0.5291, 0.1432, 0.0915], ["Sc", 0.2981, 0.4455, 0.4248], ["O", 0.2458, 0.3468, 0.8538], ["O", 0.3973, 0.551, 0.8978], ["O", 0.6679, 0.1958, 0.6304], ["O", 0.1605, 0.2323, 0.5221], ["O", 0.6016, 0.9661, 0.5845], ["Sc", 0.1049, 0.8603, 0.3366], ["Sc", 0.1182, 0.7458, 0.9803], ["Sc", 0.7236, 0.7664, 0.8667], ["Sc", 0.356, 0.0049, 0.1428], ["N", 0.3568, 0.724, 0.6969], ["O", 0.1342, 0.4793, 0.3565], ["Ho", 0.0514, 0.0701, 0.5948], ["Sc", 0.7456, 0.5855, 0.6506], ["O", 0.2511, 0.4559, 0.6166], ["Ho", 0.8422, 0.3114, 0.6601], ["O", 0.056, 0.2022, 0.2541], ["Ho", 0.7669, 0.5514, 0.1399], ["O", 0.6425, 0.4785, 0.2657], ["O", 0.4744, 0.8896, 0.0571], ["O", 0.7052, 0.127, 0.9041], ["Ho", 0.556, 0.6001, 0.3899], ["Sc", 0.7685, 0.0308, 0.619], ["O", 0.5604, 0.8729, 0.8244], ["Sc", 0.2723, 0.2814, 0.6753], ["O", 0.9943, 0.3761, 0.7971], ["N", 0.4824, 0.3659, 0.7567], ["Sc", 0.9292, 0.3004, 0.1401], ["O", 0.1621, 0.1467, 0.7586], ["O", 0.2609, 0.8338, 0.9313], ["O", 0.9628, 0.9528, 0.2395], ["O", 0.2079, 0.6332, 0.1092], ["Sc", 0.6975, 0.253, 0.035], ["O", 0.2102, 0.8912, 0.1904], ["O", 0.2526, 0.7512, 0.4011], ["O", 0.9771, 0.1564, 0.0053], ["Sc", 0.5007, 0.0914, 0.6687], ["Sc", 0.5167, 0.8104, 0.6555], ["Ho", 0.8688, 0.021, 0.898], ["N", 0.8175, 0.3974, 0.0197], ["N", 0.3648, 0.9671, 0.6095], ["O", 0.3368, 0.3675, 0.0768], ["Sc", 0.3078, 0.1039, 0.4481], ["O", 0.9021, 0.1275, 0.7183], ["O", 0.8428, 0.6804, 0.5186], ["Sc", 0.5772, 0.0113, 0.9543]]}, "run_times": ["r²SCAN and HSE06 on the channel in our DFT code, 2 runs (3 to 12 atoms): 24 to 45 s each on 16 vCPUs (AMD EPYC, Intel Xeon).", "melt and quench of the film with PET-MAD, 16 runs (139 atoms): 805 to 3,148 s each on 4 vCPUs (AMD EPYC, Intel Xeon).", "relaxation of the sheet on the film with PET-MAD and D3, 16 runs (175 atoms): 411 to 931 s each on 4 vCPUs (AMD EPYC).", "r²SCAN+rVV10 relaxation of the stack in our DFT code, 16 runs (175 atoms): 119 to 485 s each on 16 vCPUs (AMD EPYC, Intel Xeon).", "melt, quench and vibrations of the glass with PET-MAD, on its energy's gradient, 6 runs (106 atoms): 2,208 to 3,934 s each on 4 vCPUs (AMD EPYC, Intel Xeon).", "r²SCAN relaxation of the glass in our DFT code, 6 runs (106 atoms): 107 to 271 s each on 16 vCPUs (AMD EPYC).", "levels of the glass in our DFT code, once with HSE06 and twice with dielectric-dependent PBE0, 6 runs (106 atoms): 242 to 672 s each on 16 vCPUs (AMD EPYC, Intel Xeon)."]}